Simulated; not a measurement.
{"formula": "Sb2CNH3F14", "space_group": "P2_1/m", "property": "Mössbauer parameters", "of": {"nucleus": "121Sb"}, "method": {"name": "r²SCAN+rVV10", "program": "dft", "known_error": "In our tests its isomer shifts missed 16 measured ones by 0.5 mm/s on average, and its quadrupole couplings missed 83 measured ones of various elements, three of them Sb's, by 10% in the median."}, "notes": ["The parameters are for atoms at rest. Velocities are for the γ ray of 37.13 keV. The coupling is eQVzz, for the ground level's tabulated quadrupole moment Q of −543 mb (Stone, IAEA, INDC(NDS)-0833, 2021). A site's number counts its element's sites in the structure's order.", "The isomer shift is against InSb, from the density at the nucleus by a straight line that is fitted to the measured shifts of 16 sites. In our tests that line put InSb itself at +0.47 mm/s, and not at zero. How well it ranks similar crystals hasn't been tested.", "Spin–orbit coupling is left out, which can move the gradients at and beside Sb. In our tests it moved some heavy elements' by next to nothing, and Bi's in Bi₂Se₃ by over half.", "The remaining notes are on the crystal's structure and ground state.", "In a crystal of molecules, the gap in r²SCAN+rVV10 was typically 35 to 45% narrower than by G₀W₀ in our tests."], "structure": {"cell": {"a": 7.408, "b": 7.47, "c": 9.414, "beta": 100.59}, "sites": [["Sb", "2e", -0.0039, 0.25, 0.3406], ["Sb", "2e", 0.2516, 0.25, 0.0194], ["C", "2e", 0.5422, 0.25, 0.614], ["N", "2e", 0.7099, 0.25, 0.7267], ["H", "2e", 0.6747, 0.25, 0.8273], ["H", "4f", 0.2136, 0.6376, 0.2852], ["F", "2e", 0.0393, 0.25, 0.1331], ["F", "2e", 0.0597, 0.25, 0.859], ["F", "2e", 0.4158, 0.25, 0.1952], ["F", "2e", 0.4367, 0.25, 0.9078], ["F", "2e", 0.5906, 0.25, 0.4858], ["F", "2e", 0.9787, 0.25, 0.5362], ["F", "4f", 0.1769, 0.5711, 0.7159], ["F", "4f", 0.1833, 0.074, 0.3689], ["F", "4f", 0.235, -0.0006, 0.0323], ["F", "4f", 0.4465, 0.105, 0.6294]], "relaxed_in": "r²SCAN+rVV10", "starting_structure": "a calculated one from the Materials Project"}, "values": {"sites": {"Sb1": {"isomer_shift_mm_per_s": 9.74, "quadrupole_coupling_mm_per_s": -5.11, "Vzz_1e21_V_per_m2": 11.7, "asymmetry": 0.12, "Vzz_axis": "towards a neighbouring F"}, "Sb2": {"isomer_shift_mm_per_s": 9.7, "quadrupole_coupling_mm_per_s": -6.06, "Vzz_1e21_V_per_m2": 13.8, "asymmetry": 0.25, "Vzz_axis": "towards a neighbouring F"}}, "mean_isomer_shift_mm_per_s": 9.72}, "ground_state": {"method": "r²SCAN+rVV10", "program": "dft", "energy_above_hull_meV_per_atom": 18, "magnetic_order": "none"}, "notes_on_the_results": {"notes": ["By Löwdin's projections, Sb1's valence shell holds 0.88 s and 1.45 p electrons, of which the p orbital along the axis of Vzz holds 0.49 electrons, and the two across it 0.48 each on average; Sb2's valence shell holds 0.88 s and 1.44 p electrons, of which the p orbital along the axis of Vzz holds 0.48 electrons, and the two across it 0.48 each on average. These counts move charge from anions to cations, so they compare only between sites with like neighbours, and to about 0.03 electron. In our tests an imbalance of under 0.2 electron followed the gradient poorly. In a few test crystals an s electron was worth about −19 mm/s of shift, and a p electron +1."]}, "run_times": {"this_property": ["r²SCAN+rVV10 single point with electric field gradients (42 atoms, 72 k-points): 22 s on 16 vCPUs (Intel Xeon).", "r²SCAN+rVV10 single point (42 atoms, 72 k-points): 44 s on 16 vCPUs (Intel Xeon).", "Together these used 18 vCPU-minutes."]}}